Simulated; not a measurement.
{"formula": "TaVSe3", "space_group": "C2/m", "property": "refractive index and optical absorption", "method": {"name": "r²SCAN+rVV10 by independent particles, moved to HSE06's gap, without excitons, local fields, phonons or spin–orbit coupling", "program": "dft", "known_error": "We have no test on magnets, and in our tests on 54 other crystals with direct gaps over 1.2 eV, it missed the refractive index measured below the gap by 3% on average."}, "notes": ["Spin–orbit coupling, which is left out, may change the gap and this spectrum.", "HSE06 can open a false gap in a magnetic chalcogenide, pnictide or intermetallic compound of V, Cr, Fe, Co or Ni that is really a metal, or make a real gap far too wide: in one of our tests three times the measured one.", "The onsets share the error of HSE06's gap. In our tests on 44 magnetic insulators of 3d metals, HSE06 missed the measured gap, mostly an edge of absorption, by 0.7 eV on average, and was usually too wide.", "The remaining notes are on the crystal's structure and ground state.", "r²SCAN+rVV10 can choose the wrong magnetic order, or give one to a crystal that really has none."], "caution": "Some of these results are doubtful; see the notes after them.", "values": {"refractive_index_at_long_wavelengths": 4.16, "electronic_permittivity": 17.3, "refractive_index_at_589_nm": 3.37, "refractive_index_at_589_nm_by_polarisation": {"at 39° from b": 3.31, "at 52° from b": 3.41, "at 25° from c": 3.47}, "birefringence_at_long_wavelengths": 1.418, "birefringence_at_589_nm": 0.167, "abbe_number": null, "onset_of_direct_absorption_at_1_per_μm_eV": 0.67, "onset_above_band_gap_eV": 0.07, "onset_of_direct_absorption_at_10_per_μm_eV": 1.22, "direct_absorption_at_589_nm_per_μm": 37, "efficiency_of_an_ideal_solar_cell_0.5_μm_thick_by_direct_absorption_percent": 18.6}, "structure": {"cell": {"a": 13.388, "b": 3.334, "c": 11.797, "beta": 124.88}, "sites": [["Ta", "4i", 0.1508, 0, 0.3947], ["V", "4i", 0.4491, 0, 0.8673], ["Se", "4i", 0.124, 0, 0.0247], ["Se", "4i", 0.23, 0, 0.6547], ["Se", "4i", 0.4759, 0, 0.2876]], "relaxed_in": "r²SCAN+rVV10", "starting_structure": "a calculated one from the Open Quantum Materials Database"}, "ground_state": {"method": "r²SCAN+rVV10", "program": "dft", "energy_above_hull_meV_per_atom": 196, "magnetic_order": "antiferromagnetic"}, "notes_on_the_results": {"notes": ["Every transition is moved up by 0.34 eV, which makes the least direct gap 0.67 eV, as in HSE06. The band gap in HSE06 is 0.60 eV, and without phonons nothing is absorbed between the two.", "The transition across r²SCAN+rVV10's least direct gap is weak: its Kane energy 2|p|²/m is 0.03 eV, as a mean over polarisations. The first transition at that point whose mean Kane energy is 1 eV or more lies 1.99 eV higher.", "The polarisations' onsets lie close together: their spread, from where one reaches 1 per μm to where all do, is 0.03 eV.", "Up to 8 eV, the mean ε₂, smoothed by 0.1 eV, has peaks of 7.9 at 0.8 eV and 13 at 1.9 eV.", "Light of 589 nm lies above the direct gap, so the index there is the real part of a complex one, which we haven't tested and which can change fast with the wavelength. The mean index doesn't rise from 656 nm to 486, where it is 3.88 and 3.42, so it has no Abbe number.", "Sunlight (AM1.5G) offers 62.2 mA/cm² above the band gap of 0.60 eV, of which a film 500 nm thick on a mirror, with no reflection at its front, absorbs 61.0 by direct transitions. With only the radiative loss of a perfect absorber with that gap, a film's efficiency would be 18.6%. That is as uncertain as the absorption near the edge.", "The shift exceeds the gap that it corrects, so the strength of the absorption near the edge is uncertain. Where that absorption is strong, the index is uncertain too, even at long wavelengths. In a magnet one shift for all transitions is crude, and those within an ion's own shell, which colour many such crystals, are missing. Its magnetic order, with its orbitals, has less symmetry than the given structure, and so adds to any difference between polarisations. Domains, or warmth, would average that part out. Local fields would lower the index and the absorption most for light polarised perpendicular to its layers. In our tests on four layered semiconductors, that index less the one within the layers was 0.2 to 0.6 too high, so a large birefringence may be half the real one, and a small one many times too small or of the wrong sign.", "The remaining notes are on the crystal's structure and ground state.", "Another structure of this formula, one from OQMD in space group C2/m too but with its atoms arranged differently, lies 46 meV per atom below the crystal.", "In its magnetic order, a distortion strains the crystal by up to 0.2% and shifts atoms by up to 0.03 Å, which is averaged out in the structure that is given.", "The ground state's band edges weren't searched for again with spin–orbit coupling, so its gap with that may be too wide.", "Calculated moments can open a gap as narrow as this crystal's in one that is really a metal, as r²SCAN's do in TaSe₂, though a real gap may also be wider."]}, "run_times": {"this_property": ["HSE06 single point with band energies, 4 runs (20 atoms, 18 k-points, spin-polarised): from 2.1 min to 4.5 min (both of those: bands at 11 k-points) on 16 vCPUs (Intel Xeon), summing to 13 min.", "PBEsol+U single point, 7 runs (20 atoms, 8 k-points, spin-polarised): 12 to 20 s each on 4 vCPUs (Intel Xeon), summing to 1.9 min.", "PBEsol+U search for the lowest filling of the orbitals (20 atoms, 8 k-points, spin-polarised, light settings): 71 s on 4 vCPUs (Intel Xeon).", "r²SCAN+rVV10 single point with independent-particle optics (20 atoms, 96 k-points, 270 bands, k·p interpolation between the k-points, spin-polarised): 4.0 min on 16 vCPUs (Intel Xeon).", "r²SCAN+rVV10 single point with independent-particle optics (20 atoms, 96 k-points, 1 k-point for the optics, 65 empty bands, spin-polarised): 83 s on 16 vCPUs (Intel Xeon).", "Together these used 5.1 vCPU-hours."]}}